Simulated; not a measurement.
{"formula": "C30H24MnN4O8", "space_group": "P-1", "property": "magnetic ground state among collinear orders", "method": {"name": "r²SCAN+rVV10", "program": "dft", "known_error": "On insulators without a U in our tests, it told rightly whether a magnet has a net moment or is an antiferromagnet in 124 of 135, missed measured ordered moments by 0.4 μB on average, and gave an order to 9 of 22 that really have none. Its competing phases and elements may have used any of our builds. Put on one zero, their energies agreed within 0.13 meV per atom in nine of ten, but about one magnetic run in fifty ended in another state."}, "notes": ["The moments are spins alone, and a site's is that within a sphere whose radius is about 0.4 of its atom's shortest bond.", "Without a U, the gap in r²SCAN+rVV10 of a compound with moments on an open d shell can be several times too narrow."], "caution": "Some of these results are doubtful; see the notes after them.", "structure": {"cell": {"a": 8.346, "b": 9.585, "c": 9.482, "alpha": 105.57, "beta": 103.68, "gamma": 109.32}, "sites": [["N", "2i", 0.0108, 0.816, 0.8056], ["N", "2i", 0.1848, 0.9235, 0.4687], ["H", "2i", 0.0654, 0.7341, 0.1712], ["H", "2i", 0.0669, 0.9209, 0.4016], ["H", "2i", 0.1683, 0.158, 0.3652], ["H", "2i", 0.1866, 0.1765, 0.8526], ["H", "2i", 0.1869, 0.3747, 0.5834], ["H", "2i", 0.1963, 0.5548, 0.7538], ["H", "2i", 0.192, 0.7727, 0.9575], ["H", "2i", 0.1742, 0.5304, 0.0667], ["H", "2i", 0.2851, 0.237, 0.0362], ["H", "2i", 0.412, 0.493, 0.2445], ["H", "2i", 0.4474, 0.085, 0.8487], ["H", "2i", 0.4602, 0.3438, 0.4723], ["Mn", "1a", 0, 0, 0], ["C", "2i", 0.0019, 0.5654, 0.5636], ["C", "2i", 0.0916, 0.2266, 0.3438], ["C", "2i", 0.101, 0.3495, 0.4663], ["C", "2i", 0.1093, 0.6113, 0.7198], ["C", "2i", 0.1094, 0.735, 0.8355], ["C", "2i", 0.1701, 0.7172, 0.248], ["C", "2i", 0.2322, 0.6051, 0.1906], ["C", "2i", 0.2491, 0.0207, 0.6229], ["C", "2i", 0.2453, 0.8121, 0.4082], ["C", "2i", 0.3671, 0.5835, 0.2907], ["C", "2i", 0.382, 0.7928, 0.511], ["C", "2i", 0.3935, 0.0066, 0.7263], ["C", "2i", 0.4055, 0.1272, 0.2118], ["C", "2i", 0.4395, 0.6755, 0.4488], ["C", "2i", 0.454, 0.8941, 0.6736], ["O", "2i", 0.167, 0.204, 0.9533], ["O", "2i", 0.1783, 0.1139, 0.6663], ["O", "2i", 0.2459, 0.0177, 0.1559], ["O", "2i", 0.4584, 0.2503, 0.1819]], "relaxed_in": "r²SCAN+rVV10", "starting_structure": "a measured one from the Crystallography Open Database"}, "values": {"magnetic_order": "ferromagnetic", "kind_of_order_is_decided_in_this_method": false, "net_moment_μB_per_formula_unit": 5.0, "magnetisation_T": 0.09, "site_moments_μB": {"Mn": 4.2}, "list_of_orders": [{"order": "spins opposed in none of the Mn–Mn pairs at 8.35 Å, all at 9.48 Å and none at 9.59 Å", "energy_meV_per_magnetic_atom": -0.3}, {"order": "spins opposed in none of the Mn–Mn pairs at 8.35 Å, none at 9.48 Å and all at 9.59 Å", "energy_meV_per_magnetic_atom": -0.3}, {"order": "spins opposed in all of the Mn–Mn pairs at 8.35 Å, none at 9.48 Å and all at 9.59 Å", "energy_meV_per_magnetic_atom": -0.3}, {"order": "spins opposed in all of the Mn–Mn pairs at 8.35 Å, all at 9.48 Å and none at 9.59 Å", "energy_meV_per_magnetic_atom": -0.3}, {"order": "parallel spins", "energy_meV_per_magnetic_atom": 0}]}, "ground_state": {"method": "r²SCAN+rVV10", "program": "dft", "energy_above_hull_meV_per_atom": 171}, "notes_on_the_results": {"notes": ["By their coarse meshes of k-points, the list's energies can be several meV off.", "Its volume ends 5% smaller than in the measured structure from which it began. The calculation leaves out thermal and zero-point expansion.", "The magnetic order is undecided, since the lowest states are too close to rank with confidence. One of them has opposed spins and no net moment, and the values are for another. The spins lie 8.3 Å or more apart and hardly couple, so they would be paramagnetic at all but the lowest temperatures.", "No state is clearly lower than this one, of those found from eight collinear starts. The list's distances and energies, per Mn, are from rougher runs with fewer k-points, on the structure relaxed from parallel spins. With the full k-points, and relaxed only where that promised a gain, the best other state lies 0.3 meV per Mn lower. That is so slight that parallel spins are shown by convention. In the rougher runs, an opposed order at −0.3 meV per Mn has a gap in r²SCAN+rVV10 that is 0.05 eV wider than parallel spins'. The list leaves out further states, from 0.0 up.", "Other spin states of Mn were relaxed from the one that is given, of a net 5 μB per Mn, with any net moment held. They kept its symmetry, so another distortion could lower them. The state of 3 μB lies 620 meV per Mn higher, and has no gap, so it may well need such a distortion. Holding a net 1 μB per Mn in place of 5 costs 1.7 eV with no atom moved, so that wasn't relaxed."]}}